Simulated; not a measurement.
{"formula": "Y3ZrAl8", "space_group": "R3m", "property": "relaxed structure and formation energy", "method": {"name": "r²SCAN", "program": "dft", "known_error": "On alloys and other crystals with few anions or none in our tests, it missed measured formation enthalpies by 0.05 eV per atom and volumes by 1.5% on average. Its competing phases and elements may have used one too. Put on one zero, their energies agreed within 0.13 meV per atom in nine of ten, but about one magnetic run in fifty ended in another state."}, "notes": ["A learned potential took the relaxation's first steps, and DFT finished it. No distortion of lower symmetry was looked for, except any that an order of spins or orbitals brings, so the crystal may be unstable against one.", "The hull is built from a list of measured and predicted phases of these elements, in the same method. Most of those were relaxed by a learned potential and then loosely by DFT, which in a few left the potential's cell as it was.", "In our tests the cohesive energies of 22 transition metals missed by 0.4 eV per atom on average, and a compound carries its elements' errors in proportion.", "The states at the Fermi level are averaged over about 0.1 eV.", "A label such as Y1 counts that element's sites, in the structure's order.", "The formation energy is relative to hcp Y (ferromagnetic in r²SCAN, unlike the real metal; the moments lower that metal by about 40 meV per Y atom), ω-Zr (lower in r²SCAN than its usual form) and fcc Al.", "Our list of phases has no other structure of this formula, so none was compared."], "values": {"formation_energy_eV_per_atom": -0.57, "energy_above_hull_meV_per_atom": 17, "cohesive_energy_eV_per_atom": 4.47, "band_gap_eV": 0.0, "states_at_fermi_level_per_eV_per_atom": 0.37, "unenhanced_sommerfeld_coefficient_mJ_per_K2_per_mol_of_atoms": 0.88, "density_g_per_cm3": 4.07, "volume_Å3_per_atom": 19.49, "magnetic_order": "none", "dimensions_of_bonding": 3, "is_polar": true, "nearest_neighbours_Å": {"Al–Al": 2.71, "Y–Al": 3.16, "Zr–Al": 3.17}, "neighbours": {"Y1": "12 Al (3 at 3.16, 6 at 3.20 and 3 at 3.22 Å), 3 Zr at 3.35 Å and 1 Y at 3.38 Å", "Y2": "12 Al (3 at 3.22, 6 at 3.24 and 3 at 3.26 Å) and 4 Y (3 at 3.37 and 1 at 3.38 Å)", "Y3": "12 Al (3 at 3.22, 6 at 3.23 and 3 at 3.28 Å), 1 Zr at 3.35 Å and 3 Y at 3.37 Å", "Zr": "12 Al (3 at 3.17, 6 at 3.20 and 3 at 3.22 Å) and 4 Y at 3.35 Å", "Al1": "6 Al (3 at 2.71 and 3 at 2.72 Å), 3 Y at 3.22 Å and 3 Zr at 3.22 Å [icosahedron]", "Al2": "6 Al at 2.78 Å and 6 Y at 3.22 Å [icosahedron]", "Al3": "6 Al at 2.71 to 2.78 Å, 4 Y (1 at 3.16, 2 at 3.23 and 1 at 3.26 Å) and 2 Zr at 3.20 Å [icosahedron]", "Al4": "6 Al at 2.72 to 2.78 Å, 1 Zr at 3.17 Å and 5 Y (2 at 3.20, 2 at 3.24 and 1 at 3.28 Å) [icosahedron]"}, "lowest_mixture_of_other_formulas": [{"formula": "YAl2", "space_group": "Fd-3m", "share_of_atoms": 0.75, "formation_energy_eV_per_atom": -0.581, "structure_is_from": "the Materials Project"}, {"formula": "ZrAl2", "space_group": "P6_3/mmc", "share_of_atoms": 0.25, "formation_energy_eV_per_atom": -0.607, "structure_is_from": "the Materials Project"}], "energy_above_that_mixture_meV_per_atom": 17}, "structure": {"cell": {"a": 5.488, "c": 26.902}, "sites": [["Y", "3a", 0, 0, 0], ["Y", "3a", 0, 0, 0.1256], ["Y", "3a", 0, 0, 0.5013], ["Zr", "3a", 0, 0, 0.6258], ["Al", "3a", 0, 0, 0.3129], ["Al", "3a", 0, 0, 0.8132], ["Al", "9b", 0.1664, 0.8336, 0.8981], ["Al", "9b", 0.1675, 0.8325, 0.3948]], "relaxed_in": "r²SCAN", "before_relaxation": {"source": "a calculated one from the Alexandria database", "space_group": "R3m", "cell": {"a": 5.502, "c": 27.011}, "sites": [["Y", "3a", 0, 0, 0], ["Y", "3a", 0, 0, 0.1256], ["Y", "3a", 0, 0, 0.5014], ["Zr", "3a", 0, 0, 0.6257], ["Al", "3a", 0, 0, 0.3129], ["Al", "3a", 0, 0, 0.8132], ["Al", "9b", 0.1664, 0.8336, 0.8981], ["Al", "9b", 0.1674, 0.8326, 0.3948]]}}, "notes_on_the_results": {"notes": ["The relaxed crystal is itself among the listed phases, one from Alexandria.", "No lower state came from starting with parallel or opposed spins."]}, "run_times": {"relaxation_and_ground_state": ["The learned potential PET-MAD, first guess at the structure, which DFT may not use (12 atoms): 13 s on 4 vCPUs (Intel Xeon).", "r²SCAN single point, 7 runs (12 atoms): from 11 s (200 k-points, light settings) to 40 s (196 k-points, spin-polarised, light settings) on 4 vCPUs, summing to 2.6 min.", "r²SCAN single point, 3 runs (24 atoms, spin-polarised, light settings): from 18 s (98 k-points) to 36 s (100 k-points) on 16 vCPUs (AMD EPYC), summing to 82 s.", "r²SCAN relaxation, 2 runs (12 atoms, 4 steps): 11 s (196 k-points) and 22 s (500 k-points) on 16 vCPUs (AMD EPYC).", "r²SCAN single point with band energies (12 atoms, 196 k-points, bands at 98 k-points): 13 s on 16 vCPUs (AMD EPYC).", "Together these used 45 vCPU-minutes."]}}